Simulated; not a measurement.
{"series": "BHOH* → BH* + OH*, on the clean faces of conductors", "what_changes": "the face", "about": "These values are gathered from the members' own records, and the series may have further members that aren't given here. A pair of members is compared in the methods that have both. The methods disagree on it if two put it in opposite orders, each by more than any stated margin, and it's otherwise too close to tell if one is within that margin. Signs are counted likewise. A percentage is null where the mean size is within the margin. Agreement between methods doesn't show that they're right.", "quantities": [{"quantity": "the reaction's energy, in eV", "methods_and_checks": ["Plane-wave PAW DFT. rev-vdW-DF2 made the structures and vibrations, from starts that learned potentials proposed, and r²SCAN+rVV10, optB88-vdW and RPBE are single points on those structures. optB88-vdW is close kin to rev-vdW-DF2, so their agreement shows little, and RPBE has no dispersion, so it binds large fragments too weakly. A star marks what is adsorbed. Each fragment is alone in its cell on a clean face, where a film that grows is crowded and rough. Energies are electronic, with no zero-point energy unless they say so. Against 9 binding energies of H, O and small molecules on Ru, Rh and Ir, derived from measurements, the mean absolute error was 0.33 eV (29% of the mean size) in rev-vdW-DF2, 0.49 (43%) in r²SCAN+rVV10, 0.33 (29%) in optB88-vdW and 0.29 (25%) in RPBE. In rev-vdW-DF2, all of them were too strong. RPBE's error is mostly that of NH₃ and two alkanes, which it binds too weakly or not at all. In rev-vdW-DF2, 7 differences between them of over 0.2 eV (0.61 on average) were 25% off, and 100% had the right sign. So rev-vdW-DF2 missed our pass mark (0.2 eV and 25%, with differences under 50% off and 85% right in sign). Trends between faces are barely tested. No measured case had a halogen, a precursor or a large ligand, or was on Mo or a compound."], "members": [{"member": "Mo(110)", "rev-vdW-DF2": -0.11, "r²SCAN+rVV10": -0.25, "optB88-vdW": -0.12, "RPBE": 0.15}, {"member": "Mo(111)", "rev-vdW-DF2": -0.09, "r²SCAN+rVV10": -0.16, "optB88-vdW": -0.14, "RPBE": -0.16}, {"member": "Mo(321)", "rev-vdW-DF2": -0.59, "r²SCAN+rVV10": -0.69, "optB88-vdW": -0.62, "RPBE": -0.66}, {"member": "Ru(0001)", "rev-vdW-DF2": 0.92, "r²SCAN+rVV10": 0.9, "optB88-vdW": 0.87, "RPBE": 1.14}, {"member": "W(110)", "rev-vdW-DF2": -0.1, "r²SCAN+rVV10": -0.21, "optB88-vdW": -0.11, "RPBE": 0.14}], "agreement": {"margin": 0.05, "all methods but RPBE": {"on_each_member's_sign": {"agree": 5, "disagree": 0}, "on_each_pair's_order": {"agree": 7, "disagree": 0, "too_close_to_tell": 3}}, "all methods": {"on_each_member's_sign": {"agree": 3, "disagree": 2}, "on_each_pair's_order": {"agree": 7, "disagree": 1, "too_close_to_tell": 2}}, "r²SCAN+rVV10 against rev-vdW-DF2": {"on_each_member's_sign": {"agree": 5, "disagree": 0}, "on_each_pair's_order": {"agree": 7, "disagree": 0, "too_close_to_tell": 3}, "mean_difference": -0.088, "mean_absolute_difference_as_percent_of_the_mean_size": 24.3, "mean_absolute_difference_in_changes_between_members_as_percent_of_their_mean_size": 9.2}, "optB88-vdW against rev-vdW-DF2": {"on_each_member's_sign": {"agree": 5, "disagree": 0}, "on_each_pair's_order": {"agree": 7, "disagree": 0, "too_close_to_tell": 3}, "mean_difference": -0.03, "mean_absolute_difference_as_percent_of_the_mean_size": 8.3, "mean_absolute_difference_in_changes_between_members_as_percent_of_their_mean_size": 3.9}, "RPBE against rev-vdW-DF2": {"on_each_member's_sign": {"agree": 3, "disagree": 2}, "on_each_pair's_order": {"agree": 7, "disagree": 0, "too_close_to_tell": 3}, "mean_difference": 0.116, "mean_absolute_difference_as_percent_of_the_mean_size": 47.5, "mean_absolute_difference_in_changes_between_members_as_percent_of_their_mean_size": 31.9}}}, {"quantity": "the barrier, as the rise from the reactants to the highest of them, the top and the products, in eV", "methods_and_checks": ["Plane-wave PAW DFT. rev-vdW-DF2 made the structures and vibrations, from starts that learned potentials proposed, and r²SCAN+rVV10, optB88-vdW and RPBE are single points on those structures. optB88-vdW is close kin to rev-vdW-DF2, so their agreement shows little, and RPBE has no dispersion, so it binds large fragments too weakly. A star marks what is adsorbed. Each fragment is alone in its cell on a clean face, where a film that grows is crowded and rough. Energies are electronic, with no zero-point energy unless they say so. Against 15 barriers of small molecules on Ru, Rh, Ir and NiAl, derived from measurements (three are those of functionals that match molecular beams, one of them RPBE), the mean absolute error was 0.41 eV (46% of the mean size) in rev-vdW-DF2, 0.50 (55%) in r²SCAN+rVV10, 0.35 (39%) in optB88-vdW and 0.16 (18%) in RPBE. On average rev-vdW-DF2 put the 7 from the gas 0.56 eV (77%) too low, the 5 splittings on the surface 0.29 eV (31%) too low and the 3 recombinations 0.28 eV (22%) too high. In rev-vdW-DF2, 29 differences between them of over 0.2 eV (0.87 on average) were 58% off, and 86% had the right sign. So rev-vdW-DF2 missed our pass mark (0.2 eV and 25%, with differences under 50% off and 85% right in sign). RPBE met it. Trends between faces are barely tested. No measured case had a halogen, a precursor or a large ligand, or was on Mo or a silicide."], "members": [{"member": "Mo(110)", "rev-vdW-DF2": 0.97, "r²SCAN+rVV10": 1.0, "optB88-vdW": 0.91, "RPBE": 1.19}, {"member": "Mo(111)", "rev-vdW-DF2": 0.49, "r²SCAN+rVV10": 0.48, "optB88-vdW": 0.48, "RPBE": 0.57}, {"member": "Mo(321)", "rev-vdW-DF2": 0.42, "r²SCAN+rVV10": 0.43, "optB88-vdW": 0.41, "RPBE": 0.45}, {"member": "Ru(0001)", "rev-vdW-DF2": 1.7, "r²SCAN+rVV10": 1.7, "optB88-vdW": 1.69, "RPBE": 1.85}, {"member": "W(110)", "rev-vdW-DF2": 0.96, "r²SCAN+rVV10": 1.02, "optB88-vdW": 0.91, "RPBE": 1.19}], "agreement": {"margin": 0.05, "all methods but RPBE": {"on_each_member's_sign": {"agree": 5, "disagree": 0}, "on_each_pair's_order": {"agree": 8, "disagree": 0, "too_close_to_tell": 2}}, "all methods": {"on_each_member's_sign": {"agree": 5, "disagree": 0}, "on_each_pair's_order": {"agree": 8, "disagree": 0, "too_close_to_tell": 2}}, "r²SCAN+rVV10 against rev-vdW-DF2": {"on_each_member's_sign": {"agree": 5, "disagree": 0}, "on_each_pair's_order": {"agree": 8, "disagree": 0, "too_close_to_tell": 2}, "mean_difference": 0.018, "mean_absolute_difference_as_percent_of_the_mean_size": 2.4, "mean_absolute_difference_in_changes_between_members_as_percent_of_their_mean_size": 5.6}, "optB88-vdW against rev-vdW-DF2": {"on_each_member's_sign": {"agree": 5, "disagree": 0}, "on_each_pair's_order": {"agree": 9, "disagree": 0, "too_close_to_tell": 1}, "mean_difference": -0.028, "mean_absolute_difference_as_percent_of_the_mean_size": 3.1, "mean_absolute_difference_in_changes_between_members_as_percent_of_their_mean_size": 4.6}, "RPBE against rev-vdW-DF2": {"on_each_member's_sign": {"agree": 5, "disagree": 0}, "on_each_pair's_order": {"agree": 9, "disagree": 0, "too_close_to_tell": 1}, "mean_difference": 0.142, "mean_absolute_difference_as_percent_of_the_mean_size": 15.6, "mean_absolute_difference_in_changes_between_members_as_percent_of_their_mean_size": 17.8}}}]}